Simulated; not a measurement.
{"formula": "LaMn2GeP", "space_group": "I4mm", "property": "core-level shift in X-ray photoemission", "of": {"line": "La 3d", "reference": "fcc lanthanum, in space group 225"}, "method": {"name": "r²SCAN without spin–orbit coupling, with a core electron lifted to the Fermi level on one atom in a supercell of 80 atoms, and the valence electrons relaxed (ΔSCF). Our own script subtracts the reference crystal's result", "program": "VASP 6.6.1", "known_error": "We have set no line of La against a measurement, and it may miss by more than other elements' did. Our only tests on magnets were ten lines of Fe, Co, Ni, NiO, Co₃Sn₂S₂, CuBi₂O₄ and VN (to which r²SCAN gives moments), of which divalent Cu's lay 1.5 eV below the measured one, and the others from 0.7 below to 0.4 above, while in ionic oxides without moments most lines were about 1 eV too high."}, "notes": ["A real line of La is often split, since a hole can change the filling of the f shell or couple to it, and this gives only one energy for it. The shell needn't screen the hole here as it does in the reference, which can itself shift the line by 1 eV or more. In our tests, a second code's shift was 0.7 eV lower than VASP's for La in LaN, and 1.2 for Ce in CeO₂.", "A positive shift is a higher binding energy than the reference's. The initial-state part is from the level's depth in the ground state, and the screening part is positive where the hole is screened less well than in the reference. Satellites, vibrations and surfaces are left out.", "The level's depth is from the crystal's own cell, and the screening part from two runs of the supercell with the same settings, with the hole and without. There the hole's atom is a species of its own, and the others may have softer PAW files.", "The reference was calculated at its structure as relaxed in r²SCAN.", "The remaining notes are on the crystal's structure and ground state.", "r²SCAN can give a metal moments that are too large, or that the real one lacks, and can choose the wrong order.", "r²SCAN's large moments on Mn made several metals' volumes over 5% too large in our tests."], "structure": {"cell": {"a": 4.088, "c": 11.198}, "sites": [["La", "2a", 0, 0, 0], ["Mn", "4b", 0, 0.5, 0.2453], ["Ge", "2a", 0, 0, 0.3758], ["P", "2a", 0, 0, 0.6254]], "relaxed_in": "r²SCAN", "starting_structure": "a calculated one from the Open Quantum Materials Database"}, "values": {"binding_energy_shift_eV": -0.2, "initial_state_part_eV": -0.15, "screening_part_eV": -0.04, "counted_from": "the Fermi level", "reference_counted_from": "the Fermi level"}, "ground_state": {"method": "r²SCAN", "program": "our DFT code", "energy_above_hull_meV_per_atom": 36, "magnetic_order": "antiferromagnetic"}, "notes_on_the_results": {"notes": ["Only the shift is given, since we have no measured line of the reference to set a scale.", "The spins were started in the crystal's antiferromagnetic order. The reference, fcc lanthanum, is calculated with no moments allowed, so any shift includes what the moments themselves do."]}, "run_times": {"this_property": ["VASP, r²SCAN ground state with its core levels, 2 runs: 25 s (1 atom, 18×18×18 k-mesh) and 10 min (10 atoms, 432 k-points, spin-polarised) on 16 vCPUs (AMD EPYC).", "VASP, r²SCAN ΔSCF core-level binding energy from a ground state and a core-hole run, 2 runs: 32 min (27 atoms, 3×3×3 k-mesh) and 6.0 h (80 atoms, 16 k-points, spin-polarised) on 16 vCPUs (AMD EPYC).", "Together these used 107 vCPU-hours.", "Its runs, timed or not, include those on its reference."]}}